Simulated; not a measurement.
{"material": "amorphous Ge₀.₉Dy₀.₁O₁.₉₅ on 4H-SiC", "family": "amorphous insulators on GaN and silicon carbide", "design": {"channel": "4H-SiC", "host": "Ge", "guest": "Dy", "share": 0.1, "nitrogen": 0}, "what": "one periodic stack of amorphous Ge₀.₉Dy₀.₁O₁.₉₅ and 4H-SiC(0001), with two interfaces", "formula": "Dy4C120Ge32H24O82Si120", "method": "Quenched from the melt with the learned potential PET-MAD, and partly relaxed in r²SCAN (our DFT code) with the channel's inner planes held. The barriers use this stack's line-up, HSE06 edges for the channel, and dielectric-dependent PBE0 edges for the vibrating glass. The channel is two mirrored halves, whose backs are capped with hydrogen and face each other across a gap.", "check_against_measurements": {"summary": "Barriers for holes were compared with 18 photoemission values from three groups, mostly of simple oxides on GaN. A change of insulator within one group's values was 0.63 eV off, against 1.03 eV for predicting no change, but among the metal oxides alone it was hardly better than predicting no change. Barriers for electrons failed the same check (1.6 eV off, no better than no change), and oxynitrides, the interface's own dipole and the other properties are unchecked.", "properties": {"barrier for holes": {"bar": "missed, with an error in a change of 0.63 eV, where 0.5 was allowed and predicting no change gives 1.03", "least_change_taken_as_resolved": "0.65 eV"}}, "failed": {"barrier for electrons": "an error in a change of 1.63 eV, against a bar of 0.50 and 1.60 for predicting no change"}}, "known_limit": "Against 12 measured cases on GaN and SiC, ten of this method's conduction edges were within about 0.8 eV, as often high as low. MgO's was about 3 eV too low, and that of an oxide of Al and Ti 1.5 eV too high. So a change in the barrier for electrons between insulators was no better than predicting none. Where our DFT code holds a lanthanide's 4f shell in the core, it uses pslibrary's PAW files with an added f projector. That projector was set by agreement with VASP, so a repeat in VASP isn't wholly independent.", "caveats": ["The learned potential treated Dy as Y. DFT has Dy with its 4f shell in the core, so the edges leave out any 4f levels.", "By our own rule, a cell is partly crystallised if its cations' strongest Bragg peak is over half a perfect crystal's. Glassy ones have 0.15 to 0.4 of it, and some lie between.", "The hybrid's gaps of these glasses can miss those of real films by about 2 eV either way. Silica's is 9.9 eV against a measured 8.9 (Afanas'ev and Stesmans, 2000), and MgO's barriers on GaN are 2.3 eV for holes and 0.1 for electrons, against a measured 1.2 and 2.8 (Supardan and colleagues, 2019)."], "quench_ps": 13.8, "partly_crystallised": false, "strongest_bragg_peak_of_the_cations": 0.237, "barriers_ev": {"electrons": 0.291, "holes": 2.795}, "r2scan_gap_at_one_k_point_ev": 2.385, "largest_force_left_ev_angstrom": 0.371, "structure_from_learned_potential": {"lattice_angstrom": [[9.228, 5.328, 0.0], [-9.228, 5.328, 0.0], [0.0, 0.0, 46.915]], "sites_fractional": [["Si", 0.9977, 0.4932, 0.5844], ["Si", 0.1648, 0.8337, 0.5835], ["Si", 0.9983, 0.9983, 0.582], ["Si", 0.1651, 0.3341, 0.5837], ["Si", 0.3309, 0.6704, 0.5853], ["Si", 0.3295, 0.166, 0.5842], ["Si", 0.5012, 0.5108, 0.5844], ["Si", 0.6664, 0.8361, 0.5828], ["Si", 0.5019, 0.0064, 0.5838], ["Si", 0.6691, 0.3407, 0.5855], ["Si", 0.8324, 0.6659, 0.5838], ["Si", 0.8335, 0.1671, 0.5819], ["C", 0.1636, 0.6655, 0.5716], ["C", 0.333, 0.0012, 0.5704], ["C", 0.1653, 0.1676, 0.5702], ["C", 0.3315, 0.5032, 0.5713], ["C", 0.4987, 0.8358, 0.5712], ["C", 0.4989, 0.3373, 0.5728], ["C", 0.6687, 0.6707, 0.57], ["C", 0.8321, 0.0002, 0.5698], ["C", 0.6682, 0.173, 0.5709], ["C", 0.8344, 0.5013, 0.5708], ["C", 0.998, 0.8316, 0.5699], ["C", 0.9997, 0.3317, 0.5693], ["Si", 0.166, 0.6662, 0.5309], ["Si", 0.3333, 0.0002, 0.5304], ["Si", 0.1666, 0.167, 0.5302], ["Si", 0.3329, 0.5007, 0.5308], ["Si", 0.4992, 0.8333, 0.5306], ["Si", 0.4998, 0.334, 0.5313], ["Si", 0.6671, 0.6673, 0.5302], ["Si", 0.8331, 0.9998, 0.5298], ["Si", 0.6669, 0.1684, 0.5305], ["Si", 0.8336, 0.5001, 0.5306], ["Si", 0.9995, 0.8325, 0.5301], ["Si", 0.0, 0.3332, 0.5298], ["C", 0.1667, 0.5, 0.5172], ["C", 0.3333, 0.8333, 0.5172], ["C", 0.1667, 1.0, 0.5172], ["C", 0.3333, 0.3333, 0.5172], ["C", 0.5, 0.6667, 0.5172], ["C", 0.5, 0.1667, 0.5172], ["C", 0.6667, 0.5, 0.5172], ["C", 0.8333, 0.8333, 0.5172], ["C", 0.6667, 1.0, 0.5172], ["C", 0.8333, 0.3333, 0.5172], ["C", 0.0, 0.6667, 0.5172], ["C", 0.0, 0.1667, 0.5172], ["Si", 0.1667, 0.5, 0.4768], ["Si", 0.3333, 0.8333, 0.4768], ["Si", 0.1667, 1.0, 0.4768], ["Si", 0.3333, 0.3333, 0.4768], ["Si", 0.5, 0.6667, 0.4768], ["Si", 0.5, 0.1667, 0.4768], ["Si", 0.6667, 0.5, 0.4768], ["Si", 0.8333, 0.8333, 0.4768], ["Si", 0.6667, 1.0, 0.4768], ["Si", 0.8333, 0.3333, 0.4768], ["Si", 0.0, 0.6667, 0.4768], ["Si", 0.0, 0.1667, 0.4768], ["C", 0.1667, 0.6667, 0.4633], ["C", 0.3333, 0.0, 0.4633], ["C", 0.1667, 0.1667, 0.4633], ["C", 0.3333, 0.5, 0.4633], ["C", 0.5, 0.8333, 0.4633], ["C", 0.5, 0.3333, 0.4633], ["C", 0.6667, 0.6667, 0.4633], ["C", 0.8333, 0.0, 0.4633], ["C", 0.6667, 0.1667, 0.4633], ["C", 0.8333, 0.5, 0.4633], ["C", 0.0, 0.8333, 0.4633], ["C", 0.0, 0.3333, 0.4633], ["Si", 0.1667, 0.6667, 0.4231], ["Si", 0.3333, 0.0, 0.4231], ["Si", 0.1667, 0.1667, 0.4231], ["Si", 0.3333, 0.5, 0.4231], ["Si", 0.5, 0.8333, 0.4231], ["Si", 0.5, 0.3333, 0.4231], ["Si", 0.6667, 0.6667, 0.4231], ["Si", 0.8333, 0.0, 0.4231], ["Si", 0.6667, 0.1667, 0.4231], ["Si", 0.8333, 0.5, 0.4231], ["Si", 0.0, 0.8333, 0.4231], ["Si", 0.0, 0.3333, 0.4231], ["C", 1.0, 0.5, 0.4098], ["C", 0.1667, 0.8333, 0.4098], ["C", 0.0, 0.0, 0.4098], ["C", 0.1667, 0.3333, 0.4098], ["C", 0.3333, 0.6667, 0.4098], ["C", 0.3333, 0.1667, 0.4098], ["C", 0.5, 0.5, 0.4098], ["C", 0.6667, 0.8333, 0.4098], ["C", 0.5, 1.0, 0.4098], ["C", 0.6667, 0.3333, 0.4098], ["C", 0.8333, 0.6667, 0.4098], ["C", 0.8333, 0.1667, 0.4098], ["Si", 1.0, 0.5, 0.3695], ["Si", 0.1667, 0.8333, 0.3695], ["Si", 0.0, 0.0, 0.3695], ["Si", 0.1667, 0.3333, 0.3695], ["Si", 0.3333, 0.6667, 0.3695], ["Si", 0.3333, 0.1667, 0.3695], ["Si", 0.5, 0.5, 0.3695], ["Si", 0.6667, 0.8333, 0.3695], ["Si", 0.5, 1.0, 0.3695], ["Si", 0.6667, 0.3333, 0.3695], ["Si", 0.8333, 0.6667, 0.3695], ["Si", 0.8333, 0.1667, 0.3695], ["C", 0.1667, 0.6667, 0.356], ["C", 0.3333, 0.0, 0.356], ["C", 0.1667, 0.1667, 0.356], ["C", 0.3333, 0.5, 0.356], ["C", 0.5, 0.8333, 0.356], ["C", 0.5, 0.3333, 0.356], ["C", 0.6667, 0.6667, 0.356], ["C", 0.8333, 0.0, 0.356], ["C", 0.6667, 0.1667, 0.356], ["C", 0.8333, 0.5, 0.356], ["C", 0.0, 0.8333, 0.356], ["C", 0.0, 0.3333, 0.356], ["H", 0.1667, 0.6667, 0.3332], ["H", 0.3333, 0.0, 0.3332], ["H", 0.1667, 0.1667, 0.3332], ["H", 0.3333, 0.5, 0.3332], ["H", 0.5, 0.8333, 0.3332], ["H", 0.5, 0.3333, 0.3332], ["H", 0.6667, 0.6667, 0.3332], ["H", 0.8333, 0.0, 0.3332], ["H", 0.6667, 0.1667, 0.3332], ["H", 0.8333, 0.5, 0.3332], ["H", 0.0, 0.8333, 0.3332], ["H", 0.0, 0.3333, 0.3332], ["Si", 0.9996, 0.5063, 0.0005], ["Si", 0.1642, 0.8344, 0.999], ["Si", 0.0059, 0.0091, 0.9985], ["Si", 0.17, 0.3384, 0.0001], ["Si", 0.3351, 0.6718, 0.9997], ["Si", 0.3349, 0.1697, 0.0], ["Si", 0.501, 0.5019, 0.999], ["Si", 0.6629, 0.8348, 0.9986], ["Si", 0.5039, 0.9998, 0.9996], ["Si", 0.6644, 0.3373, 0.0019], ["Si", 0.8373, 0.676, 0.0018], ["Si", 0.8344, 0.1745, 0.0], ["C", 0.1663, 0.6696, 0.0129], ["C", 0.3341, 0.0004, 0.0118], ["C", 0.1689, 0.1714, 0.0139], ["C", 0.3349, 0.5046, 0.0129], ["C", 0.5006, 0.8347, 0.0142], ["C", 0.4987, 0.3353, 0.014], ["C", 0.6675, 0.671, 0.0131], ["C", 0.8342, 0.004, 0.011], ["C", 0.6667, 0.1698, 0.0138], ["C", 0.8341, 0.5051, 0.0142], ["C", 0.0041, 0.8422, 0.0137], ["C", 0.0026, 0.3399, 0.013], ["Si", 0.1665, 0.667, 0.0535], ["Si", 0.3333, 0.9998, 0.053], ["Si", 0.167, 0.1673, 0.0537], ["Si", 0.3338, 0.5009, 0.0533], ["Si", 0.5003, 0.8333, 0.0538], ["Si", 0.4994, 0.3336, 0.0538], ["Si", 0.6664, 0.6675, 0.0534], ["Si", 0.8334, 0.0004, 0.0527], ["Si", 0.6664, 0.1666, 0.0538], ["Si", 0.8336, 0.5008, 0.0541], ["Si", 0.0012, 0.8357, 0.0537], ["Si", 0.0007, 0.3347, 0.0536], ["C", 0.1667, 0.5, 0.067], ["C", 0.3333, 0.8333, 0.067], ["C", 0.1667, 1.0, 0.067], ["C", 0.3333, 0.3333, 0.067], ["C", 0.5, 0.6667, 0.067], ["C", 0.5, 0.1667, 0.067], ["C", 0.6667, 0.5, 0.067], ["C", 0.8333, 0.8333, 0.067], ["C", 0.6667, 1.0, 0.067], ["C", 0.8333, 0.3333, 0.067], ["C", 0.0, 0.6667, 0.067], ["C", 0.0, 0.1667, 0.067], ["Si", 0.1667, 0.5, 0.1073], ["Si", 0.3333, 0.8333, 0.1073], ["Si", 0.1667, 1.0, 0.1073], ["Si", 0.3333, 0.3333, 0.1073], ["Si", 0.5, 0.6667, 0.1073], ["Si", 0.5, 0.1667, 0.1073], ["Si", 0.6667, 0.5, 0.1073], ["Si", 0.8333, 0.8333, 0.1073], ["Si", 0.6667, 1.0, 0.1073], ["Si", 0.8333, 0.3333, 0.1073], ["Si", 0.0, 0.6667, 0.1073], ["Si", 0.0, 0.1667, 0.1073], ["C", 0.1667, 0.6667, 0.1208], ["C", 0.3333, 0.0, 0.1208], ["C", 0.1667, 0.1667, 0.1208], ["C", 0.3333, 0.5, 0.1208], ["C", 0.5, 0.8333, 0.1208], ["C", 0.5, 0.3333, 0.1208], ["C", 0.6667, 0.6667, 0.1208], ["C", 0.8333, 0.0, 0.1208], ["C", 0.6667, 0.1667, 0.1208], ["C", 0.8333, 0.5, 0.1208], ["C", 0.0, 0.8333, 0.1208], ["C", 0.0, 0.3333, 0.1208], ["Si", 0.1667, 0.6667, 0.161], ["Si", 0.3333, 0.0, 0.161], ["Si", 0.1667, 0.1667, 0.161], ["Si", 0.3333, 0.5, 0.161], ["Si", 0.5, 0.8333, 0.161], ["Si", 0.5, 0.3333, 0.161], ["Si", 0.6667, 0.6667, 0.161], ["Si", 0.8333, 0.0, 0.161], ["Si", 0.6667, 0.1667, 0.161], ["Si", 0.8333, 0.5, 0.161], ["Si", 0.0, 0.8333, 0.161], ["Si", 0.0, 0.3333, 0.161], ["C", 1.0, 0.5, 0.1743], ["C", 0.1667, 0.8333, 0.1743], ["C", 0.0, 0.0, 0.1743], ["C", 0.1667, 0.3333, 0.1743], ["C", 0.3333, 0.6667, 0.1743], ["C", 0.3333, 0.1667, 0.1743], ["C", 0.5, 0.5, 0.1743], ["C", 0.6667, 0.8333, 0.1743], ["C", 0.5, 1.0, 0.1743], ["C", 0.6667, 0.3333, 0.1743], ["C", 0.8333, 0.6667, 0.1743], ["C", 0.8333, 0.1667, 0.1743], ["Si", 1.0, 0.5, 0.2147], ["Si", 0.1667, 0.8333, 0.2147], ["Si", 0.0, 0.0, 0.2147], ["Si", 0.1667, 0.3333, 0.2147], ["Si", 0.3333, 0.6667, 0.2147], ["Si", 0.3333, 0.1667, 0.2147], ["Si", 0.5, 0.5, 0.2147], ["Si", 0.6667, 0.8333, 0.2147], ["Si", 0.5, 1.0, 0.2147], ["Si", 0.6667, 0.3333, 0.2147], ["Si", 0.8333, 0.6667, 0.2147], ["Si", 0.8333, 0.1667, 0.2147], ["C", 0.1667, 0.6667, 0.2281], ["C", 0.3333, 0.0, 0.2281], ["C", 0.1667, 0.1667, 0.2281], ["C", 0.3333, 0.5, 0.2281], ["C", 0.5, 0.8333, 0.2281], ["C", 0.5, 0.3333, 0.2281], ["C", 0.6667, 0.6667, 0.2281], ["C", 0.8333, 0.0, 0.2281], ["C", 0.6667, 0.1667, 0.2281], ["C", 0.8333, 0.5, 0.2281], ["C", 0.0, 0.8333, 0.2281], ["C", 0.0, 0.3333, 0.2281], ["H", 0.1667, 0.6667, 0.2509], ["H", 0.3333, 0.0, 0.2509], ["H", 0.1667, 0.1667, 0.2509], ["H", 0.3333, 0.5, 0.2509], ["H", 0.5, 0.8333, 0.2509], ["H", 0.5, 0.3333, 0.2509], ["H", 0.6667, 0.6667, 0.2509], ["H", 0.8333, 0.0, 0.2509], ["H", 0.6667, 0.1667, 0.2509], ["H", 0.8333, 0.5, 0.2509], ["H", 0.0, 0.8333, 0.2509], ["H", 0.0, 0.3333, 0.2509], ["O", 0.8423, 0.158, 0.6173], ["Ge", 0.0231, 0.7322, 0.7568], ["O", 0.9586, 0.3471, 0.6696], ["O", 0.9868, 0.458, 0.6184], ["O", 0.2196, 0.2321, 0.9133], ["O", 0.1278, 0.4398, 0.8249], ["O", 0.6612, 0.4005, 0.714], ["Ge", 0.815, 0.3397, 0.9509], ["O", 0.0168, 0.3591, 0.7717], ["Ge", 0.9948, 0.304, 0.6365], ["O", 0.9826, 0.1334, 0.6582], ["O", 0.6415, 0.8226, 0.9635], ["Ge", 0.1873, 0.1887, 0.9493], ["O", 0.6308, 0.5974, 0.8869], ["O", 0.3348, 0.6858, 0.9651], ["O", 0.015, 0.598, 0.7793], ["O", 0.6551, 0.8629, 0.8737], ["Ge", 0.4749, 0.8268, 0.9447], ["O", 0.5199, 0.2407, 0.826], ["Ge", 0.274, 0.8834, 0.8957], ["O", 0.3061, 0.1472, 0.6188], ["O", 0.1898, 0.904, 0.8194], ["O", 0.2624, 0.2887, 0.8543], ["Dy", 0.6677, 0.6412, 0.936], ["O", 0.0229, 0.06, 0.8107], ["Ge", 0.0313, 0.8986, 0.8099], ["O", 0.1458, 0.8157, 0.9639], ["O", 0.2757, 0.5661, 0.7603], ["O", 0.6739, 0.8469, 0.6184], ["O", 0.2461, 0.025, 0.8832], ["O", 0.5054, 0.9973, 0.7958], ["Ge", 0.5295, 0.6844, 0.8828], ["O", 0.7056, 0.9345, 0.822], ["O", 0.172, 0.3306, 0.965], ["O", 0.8434, 0.5847, 0.9214], ["O", 0.4082, 0.5005, 0.8074], ["O", 0.3137, 0.823, 0.8638], ["O", 0.1849, 0.6306, 0.6763], ["O", 0.6905, 0.0231, 0.6649], ["O", 0.3716, 0.1477, 0.7755], ["Ge", 0.613, 0.2811, 0.8581], ["Ge", 0.7513, 0.5082, 0.6442], ["Ge", 0.1547, 0.9913, 0.6343], ["O", 0.6701, 0.3438, 0.9669], ["O", 0.096, 0.7556, 0.908], ["O", 0.3732, 0.5943, 0.8624], ["Ge", 0.4415, 0.5948, 0.7743], ["O", 0.4984, 0.2942, 0.8835], ["Dy", 0.4605, 0.5098, 0.7042], ["O", 0.8642, 0.8385, 0.909], ["O", 0.9274, 0.0722, 0.8668], ["O", 0.8412, 0.2038, 0.9655], ["O", 0.6787, 0.3583, 0.6206], ["O", 0.3278, 0.1711, 0.965], ["Ge", 0.954, 0.4269, 0.8439], ["Ge", 0.8109, 0.2193, 0.8914], ["O", 0.9968, 0.9844, 0.617], ["O", 0.5005, 0.7066, 0.9195], ["Ge", 0.6349, 0.9459, 0.7893], ["Ge", 0.8392, 0.2648, 0.7826], ["O", 0.5151, 0.0279, 0.6178], ["Ge", 0.142, 0.5371, 0.7854], ["O", 0.1599, 0.8431, 0.6183], ["O", 0.1581, 0.0781, 0.7335], ["O", 0.5698, 0.7811, 0.7725], ["O", 0.9535, 0.8192, 0.7776], ["O", 0.0291, 0.0313, 0.9632], ["O", 0.1546, 0.3328, 0.6187], ["Dy", 0.8697, 0.6657, 0.8774], ["O", 0.7774, 0.8206, 0.6626], ["Ge", 0.5274, 0.1719, 0.7926], ["O", 0.3884, 0.8945, 0.6662], ["Ge", 0.8742, 0.9838, 0.8344], ["O", 0.9784, 0.5097, 0.9635], ["O", 0.6244, 0.5377, 0.664], ["O", 0.9022, 0.6734, 0.7276], ["O", 0.9739, 0.3491, 0.8752], ["O", 0.508, 0.4983, 0.9652], ["O", 0.472, 0.672, 0.6675], ["Ge", 0.8478, 0.5159, 0.708], ["O", 0.854, 0.695, 0.9671], ["O", 0.2738, 0.6976, 0.8063], ["O", 0.6891, 0.287, 0.7734], ["O", 0.3858, 0.287, 0.694], ["O", 0.7795, 0.3243, 0.9156], ["Ge", 0.3399, 0.7196, 0.6564], ["O", 0.0331, 0.6227, 0.845], ["Ge", 0.9962, 0.6925, 0.9426], ["Ge", 0.8155, 0.9874, 0.6476], ["O", 0.8199, 0.6553, 0.6191], ["O", 0.8401, 0.2891, 0.8201], ["O", 0.6595, 0.1509, 0.8688], ["O", 0.7807, 0.0866, 0.771], ["O", 0.3281, 0.6826, 0.6199], ["Ge", 0.6163, 0.6829, 0.6449], ["O", 0.9758, 0.4672, 0.7194], ["O", 0.7833, 0.4429, 0.8571], ["O", 0.2128, 0.4024, 0.6999], ["O", 0.8092, 0.0885, 0.9143], ["O", 0.5737, 0.2051, 0.6685], ["Ge", 0.2871, 0.0395, 0.7454], ["O", 0.4119, 0.9012, 0.9173], ["O", 0.8974, 0.8225, 0.8387], ["O", 0.4383, 0.0831, 0.7224], ["O", 0.5111, 0.5497, 0.618], ["O", 0.1539, 0.997, 0.6698], ["O", 0.5192, 0.989, 0.9654], ["Dy", 0.1446, 0.1607, 0.6943], ["Ge", 0.0916, 0.4635, 0.6935], ["Ge", 0.3091, 0.2125, 0.8832], ["O", 0.5011, 0.5285, 0.7473], ["Ge", 0.2945, 0.4509, 0.8377], ["O", 0.8768, 0.5445, 0.6708], ["Ge", 0.8159, 0.9544, 0.8944], ["Ge", 0.5146, 0.2357, 0.7012], ["O", 0.2055, 0.8497, 0.7484], ["Ge", 0.5472, 0.0436, 0.6543], ["Ge", 0.2106, 0.7611, 0.8332]]}, "structure_after_r2scan": {"lattice_angstrom": [[9.228, 5.328, 0.0], [-9.228, 5.328, 0.0], [0.0, 0.0, 46.915]], "sites_fractional": [["Si", 0.9983, 0.4909, 0.5847], ["Si", 0.1659, 0.8311, 0.5837], ["Si", 0.9988, 0.9958, 0.5823], ["Si", 0.1667, 0.3325, 0.5838], ["Si", 0.3327, 0.6683, 0.5853], ["Si", 0.3301, 0.1634, 0.5845], ["Si", 0.5021, 0.5077, 0.5846], ["Si", 0.6678, 0.8335, 0.5829], ["Si", 0.5029, 0.0034, 0.584], ["Si", 0.6688, 0.3364, 0.5852], ["Si", 0.8327, 0.6628, 0.5838], ["Si", 0.8346, 0.1647, 0.5821], ["C", 0.1646, 0.6633, 0.5719], ["C", 0.3342, 0.9991, 0.5707], ["C", 0.1659, 0.1655, 0.5705], ["C", 0.333, 0.5013, 0.5714], ["C", 0.5002, 0.8338, 0.5713], ["C", 0.4991, 0.3346, 0.5728], ["C", 0.6693, 0.6682, 0.5701], ["C", 0.8331, 0.998, 0.5699], ["C", 0.6689, 0.1697, 0.571], ["C", 0.835, 0.4986, 0.5709], ["C", 0.9989, 0.8296, 0.5701], ["C", 0.0007, 0.3299, 0.5695], ["Si", 0.166, 0.6658, 0.531], ["Si", 0.3335, 0.9998, 0.5306], ["Si", 0.1666, 0.1666, 0.5304], ["Si", 0.3331, 0.5003, 0.5308], ["Si", 0.4995, 0.833, 0.5307], ["Si", 0.4996, 0.3335, 0.5313], ["Si", 0.6672, 0.6669, 0.5302], ["Si", 0.8333, 0.9994, 0.5299], ["Si", 0.6671, 0.1678, 0.5305], ["Si", 0.8338, 0.4997, 0.5307], ["Si", 0.9995, 0.8321, 0.5302], ["Si", 0.0002, 0.3329, 0.53], ["C", 0.1667, 0.5, 0.5172], ["C", 0.3333, 0.8333, 0.5172], ["C", 0.1667, 1.0, 0.5172], ["C", 0.3333, 0.3333, 0.5172], ["C", 0.5, 0.6667, 0.5172], ["C", 0.5, 0.1667, 0.5172], ["C", 0.6667, 0.5, 0.5172], ["C", 0.8333, 0.8333, 0.5172], ["C", 0.6667, 1.0, 0.5172], ["C", 0.8333, 0.3333, 0.5172], ["C", 0.0, 0.6667, 0.5172], ["C", 0.0, 0.1667, 0.5172], ["Si", 0.1667, 0.5, 0.4768], ["Si", 0.3333, 0.8333, 0.4768], ["Si", 0.1667, 1.0, 0.4768], ["Si", 0.3333, 0.3333, 0.4768], ["Si", 0.5, 0.6667, 0.4768], ["Si", 0.5, 0.1667, 0.4768], ["Si", 0.6667, 0.5, 0.4768], ["Si", 0.8333, 0.8333, 0.4768], ["Si", 0.6667, 1.0, 0.4768], ["Si", 0.8333, 0.3333, 0.4768], ["Si", 0.0, 0.6667, 0.4768], ["Si", 0.0, 0.1667, 0.4768], ["C", 0.1667, 0.6667, 0.4633], ["C", 0.3333, 0.0, 0.4633], ["C", 0.1667, 0.1667, 0.4633], ["C", 0.3333, 0.5, 0.4633], ["C", 0.5, 0.8333, 0.4633], ["C", 0.5, 0.3333, 0.4633], ["C", 0.6667, 0.6667, 0.4633], ["C", 0.8333, 0.0, 0.4633], ["C", 0.6667, 0.1667, 0.4633], ["C", 0.8333, 0.5, 0.4633], ["C", 0.0, 0.8333, 0.4633], ["C", 0.0, 0.3333, 0.4633], ["Si", 0.1667, 0.6667, 0.4231], ["Si", 0.3333, 0.0, 0.4231], ["Si", 0.1667, 0.1667, 0.4231], ["Si", 0.3333, 0.5, 0.4231], ["Si", 0.5, 0.8333, 0.4231], ["Si", 0.5, 0.3333, 0.4231], ["Si", 0.6667, 0.6667, 0.4231], ["Si", 0.8333, 0.0, 0.4231], ["Si", 0.6667, 0.1667, 0.4231], ["Si", 0.8333, 0.5, 0.4231], ["Si", 0.0, 0.8333, 0.4231], ["Si", 0.0, 0.3333, 0.4231], ["C", 1.0, 0.5, 0.4098], ["C", 0.1667, 0.8333, 0.4098], ["C", 0.0, 0.0, 0.4098], ["C", 0.1667, 0.3333, 0.4098], ["C", 0.3333, 0.6667, 0.4098], ["C", 0.3333, 0.1667, 0.4098], ["C", 0.5, 0.5, 0.4098], ["C", 0.6667, 0.8333, 0.4098], ["C", 0.5, 1.0, 0.4098], ["C", 0.6667, 0.3333, 0.4098], ["C", 0.8333, 0.6667, 0.4098], ["C", 0.8333, 0.1667, 0.4098], ["Si", 1.0, 0.5, 0.3695], ["Si", 0.1667, 0.8333, 0.3695], ["Si", 0.0, 0.0, 0.3695], ["Si", 0.1667, 0.3333, 0.3695], ["Si", 0.3333, 0.6667, 0.3695], ["Si", 0.3333, 0.1667, 0.3695], ["Si", 0.5, 0.5, 0.3695], ["Si", 0.6667, 0.8333, 0.3695], ["Si", 0.5, 1.0, 0.3695], ["Si", 0.6667, 0.3333, 0.3695], ["Si", 0.8333, 0.6667, 0.3695], ["Si", 0.8333, 0.1667, 0.3695], ["C", 0.1667, 0.6667, 0.356], ["C", 0.3333, 0.0, 0.356], ["C", 0.1667, 0.1667, 0.356], ["C", 0.3333, 0.5, 0.356], ["C", 0.5, 0.8333, 0.356], ["C", 0.5, 0.3333, 0.356], ["C", 0.6667, 0.6667, 0.356], ["C", 0.8333, 0.0, 0.356], ["C", 0.6667, 0.1667, 0.356], ["C", 0.8333, 0.5, 0.356], ["C", 0.0, 0.8333, 0.356], ["C", 0.0, 0.3333, 0.356], ["H", 0.1667, 0.6667, 0.3332], ["H", 0.3333, 0.0, 0.3332], ["H", 0.1667, 0.1667, 0.3332], ["H", 0.3333, 0.5, 0.3332], ["H", 0.5, 0.8333, 0.3332], ["H", 0.5, 0.3333, 0.3332], ["H", 0.6667, 0.6667, 0.3332], ["H", 0.8333, 0.0, 0.3332], ["H", 0.6667, 0.1667, 0.3332], ["H", 0.8333, 0.5, 0.3332], ["H", 0.0, 0.8333, 0.3332], ["H", 0.0, 0.3333, 0.3332], ["Si", 0.9998, 0.5014, 0.0014], ["Si", 0.164, 0.8315, 0.9992], ["Si", 0.0022, 0.0039, 0.9989], ["Si", 0.1672, 0.3336, 0.0002], ["Si", 0.333, 0.6672, 0.0002], ["Si", 0.3333, 0.1658, 0.0003], ["Si", 0.4937, 0.495, 0.0006], ["Si", 0.6614, 0.8298, 0.9989], ["Si", 0.5027, 0.9955, 0.9989], ["Si", 0.6627, 0.3359, 0.0023], ["Si", 0.8375, 0.6699, 0.0021], ["Si", 0.8323, 0.1765, 0.9982], ["C", 0.1659, 0.6672, 0.0133], ["C", 0.3341, 0.9977, 0.0116], ["C", 0.1669, 0.1672, 0.0139], ["C", 0.3306, 0.5006, 0.0137], ["C", 0.4995, 0.8312, 0.0141], ["C", 0.4964, 0.3315, 0.0146], ["C", 0.6667, 0.6658, 0.0128], ["C", 0.8315, 0.0028, 0.0102], ["C", 0.6642, 0.1671, 0.0131], ["C", 0.834, 0.5013, 0.0147], ["C", 0.0021, 0.8381, 0.0136], ["C", 0.0011, 0.3354, 0.0132], ["Si", 0.1666, 0.6667, 0.0536], ["Si", 0.3335, 0.9992, 0.0529], ["Si", 0.1667, 0.1666, 0.0537], ["Si", 0.3325, 0.5, 0.0536], ["Si", 0.5, 0.8328, 0.0537], ["Si", 0.4989, 0.3325, 0.0541], ["Si", 0.6665, 0.6667, 0.0534], ["Si", 0.8328, 0.0008, 0.0524], ["Si", 0.666, 0.166, 0.0534], ["Si", 0.8336, 0.5002, 0.0543], ["Si", 0.0009, 0.8349, 0.0537], ["Si", 0.0003, 0.3336, 0.0535], ["C", 0.1667, 0.5, 0.067], ["C", 0.3333, 0.8333, 0.067], ["C", 0.1667, 1.0, 0.067], ["C", 0.3333, 0.3333, 0.067], ["C", 0.5, 0.6667, 0.067], ["C", 0.5, 0.1667, 0.067], ["C", 0.6667, 0.5, 0.067], ["C", 0.8333, 0.8333, 0.067], ["C", 0.6667, 1.0, 0.067], ["C", 0.8333, 0.3333, 0.067], ["C", 0.0, 0.6667, 0.067], ["C", 0.0, 0.1667, 0.067], ["Si", 0.1667, 0.5, 0.1073], ["Si", 0.3333, 0.8333, 0.1073], ["Si", 0.1667, 1.0, 0.1073], ["Si", 0.3333, 0.3333, 0.1073], ["Si", 0.5, 0.6667, 0.1073], ["Si", 0.5, 0.1667, 0.1073], ["Si", 0.6667, 0.5, 0.1073], ["Si", 0.8333, 0.8333, 0.1073], ["Si", 0.6667, 1.0, 0.1073], ["Si", 0.8333, 0.3333, 0.1073], ["Si", 0.0, 0.6667, 0.1073], ["Si", 0.0, 0.1667, 0.1073], ["C", 0.1667, 0.6667, 0.1208], ["C", 0.3333, 0.0, 0.1208], ["C", 0.1667, 0.1667, 0.1208], ["C", 0.3333, 0.5, 0.1208], ["C", 0.5, 0.8333, 0.1208], ["C", 0.5, 0.3333, 0.1208], ["C", 0.6667, 0.6667, 0.1208], ["C", 0.8333, 0.0, 0.1208], ["C", 0.6667, 0.1667, 0.1208], ["C", 0.8333, 0.5, 0.1208], ["C", 0.0, 0.8333, 0.1208], ["C", 0.0, 0.3333, 0.1208], ["Si", 0.1667, 0.6667, 0.161], ["Si", 0.3333, 0.0, 0.161], ["Si", 0.1667, 0.1667, 0.161], ["Si", 0.3333, 0.5, 0.161], ["Si", 0.5, 0.8333, 0.161], ["Si", 0.5, 0.3333, 0.161], ["Si", 0.6667, 0.6667, 0.161], ["Si", 0.8333, 0.0, 0.161], ["Si", 0.6667, 0.1667, 0.161], ["Si", 0.8333, 0.5, 0.161], ["Si", 0.0, 0.8333, 0.161], ["Si", 0.0, 0.3333, 0.161], ["C", 1.0, 0.5, 0.1743], ["C", 0.1667, 0.8333, 0.1743], ["C", 0.0, 0.0, 0.1743], ["C", 0.1667, 0.3333, 0.1743], ["C", 0.3333, 0.6667, 0.1743], ["C", 0.3333, 0.1667, 0.1743], ["C", 0.5, 0.5, 0.1743], ["C", 0.6667, 0.8333, 0.1743], ["C", 0.5, 1.0, 0.1743], ["C", 0.6667, 0.3333, 0.1743], ["C", 0.8333, 0.6667, 0.1743], ["C", 0.8333, 0.1667, 0.1743], ["Si", 1.0, 0.5, 0.2147], ["Si", 0.1667, 0.8333, 0.2147], ["Si", 0.0, 0.0, 0.2147], ["Si", 0.1667, 0.3333, 0.2147], ["Si", 0.3333, 0.6667, 0.2147], ["Si", 0.3333, 0.1667, 0.2147], ["Si", 0.5, 0.5, 0.2147], ["Si", 0.6667, 0.8333, 0.2147], ["Si", 0.5, 1.0, 0.2147], ["Si", 0.6667, 0.3333, 0.2147], ["Si", 0.8333, 0.6667, 0.2147], ["Si", 0.8333, 0.1667, 0.2147], ["C", 0.1667, 0.6667, 0.2281], ["C", 0.3333, 0.0, 0.2281], ["C", 0.1667, 0.1667, 0.2281], ["C", 0.3333, 0.5, 0.2281], ["C", 0.5, 0.8333, 0.2281], ["C", 0.5, 0.3333, 0.2281], ["C", 0.6667, 0.6667, 0.2281], ["C", 0.8333, 0.0, 0.2281], ["C", 0.6667, 0.1667, 0.2281], ["C", 0.8333, 0.5, 0.2281], ["C", 0.0, 0.8333, 0.2281], ["C", 0.0, 0.3333, 0.2281], ["H", 0.1667, 0.6667, 0.2509], ["H", 0.3333, 0.0, 0.2509], ["H", 0.1667, 0.1667, 0.2509], ["H", 0.3333, 0.5, 0.2509], ["H", 0.5, 0.8333, 0.2509], ["H", 0.5, 0.3333, 0.2509], ["H", 0.6667, 0.6667, 0.2509], ["H", 0.8333, 0.0, 0.2509], ["H", 0.6667, 0.1667, 0.2509], ["H", 0.8333, 0.5, 0.2509], ["H", 0.0, 0.8333, 0.2509], ["H", 0.0, 0.3333, 0.2509], ["O", 0.8459, 0.1542, 0.6176], ["Ge", 0.0071, 0.7251, 0.7534], ["O", 0.9642, 0.3393, 0.6701], ["O", 0.9859, 0.4539, 0.6188], ["O", 0.1956, 0.1964, 0.9134], ["O", 0.0981, 0.3766, 0.8387], ["O", 0.6681, 0.3828, 0.7153], ["Ge", 0.7985, 0.3487, 0.9471], ["O", 0.9916, 0.3298, 0.7767], ["Ge", 0.9971, 0.3014, 0.6361], ["O", 0.989, 0.1284, 0.6586], ["O", 0.6364, 0.8046, 0.9638], ["Ge", 0.1797, 0.1768, 0.9502], ["O", 0.6125, 0.5371, 0.8932], ["O", 0.3334, 0.6759, 0.9653], ["O", 0.9865, 0.5774, 0.7732], ["O", 0.6765, 0.7946, 0.8734], ["Ge", 0.4775, 0.8128, 0.9451], ["O", 0.4871, 0.1902, 0.8298], ["Ge", 0.2541, 0.8389, 0.8967], ["O", 0.3055, 0.1435, 0.6192], ["O", 0.143, 0.8366, 0.8207], ["O", 0.2533, 0.2386, 0.8541], ["Dy", 0.6528, 0.6039, 0.9401], ["O", 0.9728, 0.9984, 0.8162], ["Ge", 0.99, 0.8452, 0.8114], ["O", 0.1451, 0.8111, 0.9641], ["O", 0.2535, 0.5438, 0.7577], ["O", 0.6792, 0.8419, 0.6187], ["O", 0.2142, 0.9732, 0.885], ["O", 0.4758, 0.9503, 0.7983], ["Ge", 0.5225, 0.6321, 0.885], ["O", 0.6669, 0.8833, 0.8264], ["O", 0.1646, 0.3198, 0.9651], ["O", 0.8374, 0.5174, 0.9258], ["O", 0.3589, 0.4469, 0.8068], ["O", 0.2798, 0.768, 0.8645], ["O", 0.1918, 0.6241, 0.6757], ["O", 0.6996, 0.0154, 0.6646], ["O", 0.3507, 0.1095, 0.7782], ["Ge", 0.5798, 0.2256, 0.8619], ["Ge", 0.7519, 0.4982, 0.6433], ["Ge", 0.1565, 0.9868, 0.6345], ["O", 0.6653, 0.3564, 0.9677], ["O", 0.0786, 0.7093, 0.9101], ["O", 0.3718, 0.5483, 0.8636], ["Ge", 0.4069, 0.5506, 0.7749], ["O", 0.4682, 0.2384, 0.8879], ["Dy", 0.4636, 0.4992, 0.704], ["O", 0.8564, 0.7848, 0.9139], ["O", 0.9192, 0.0175, 0.8714], ["O", 0.839, 0.2205, 0.9643], ["O", 0.6767, 0.3478, 0.6205], ["O", 0.324, 0.165, 0.9652], ["Ge", 0.9329, 0.3618, 0.8521], ["Ge", 0.7458, 0.1437, 0.8973], ["O", 0.9956, 0.9789, 0.6176], ["O", 0.5066, 0.6875, 0.9197], ["Ge", 0.6087, 0.9017, 0.793], ["Ge", 0.8156, 0.2218, 0.7893], ["O", 0.5163, 0.0218, 0.6182], ["Ge", 0.1097, 0.5181, 0.7791], ["O", 0.1606, 0.8386, 0.6187], ["O", 0.1556, 0.0647, 0.7338], ["O", 0.5401, 0.7364, 0.7761], ["O", 0.9333, 0.7995, 0.7763], ["O", 0.0223, 0.0207, 0.9636], ["O", 0.1579, 0.3326, 0.6189], ["Dy", 0.8433, 0.6057, 0.8804], ["O", 0.7838, 0.8132, 0.6627], ["Ge", 0.5008, 0.1268, 0.7963], ["O", 0.3993, 0.888, 0.6675], ["Ge", 0.8264, 0.9099, 0.8413], ["O", 0.9857, 0.5068, 0.9649], ["O", 0.6287, 0.5285, 0.6642], ["O", 0.8943, 0.667, 0.7233], ["O", 0.9189, 0.2785, 0.8853], ["O", 0.4818, 0.4806, 0.9669], ["O", 0.4779, 0.6644, 0.6677], ["Ge", 0.85, 0.5037, 0.7064], ["O", 0.8541, 0.6801, 0.9668], ["O", 0.217, 0.6226, 0.8086], ["O", 0.6683, 0.2466, 0.7798], ["O", 0.3898, 0.2762, 0.6949], ["O", 0.691, 0.2338, 0.92], ["Ge", 0.3485, 0.7145, 0.6563], ["O", 0.9967, 0.5585, 0.8505], ["Ge", 0.9973, 0.6669, 0.9457], ["Ge", 0.8254, 0.9802, 0.6468], ["O", 0.8183, 0.6484, 0.6192], ["O", 0.8159, 0.2364, 0.8265], ["O", 0.6136, 0.0832, 0.8705], ["O", 0.7602, 0.0463, 0.7764], ["O", 0.332, 0.679, 0.6199], ["Ge", 0.6236, 0.6765, 0.6449], ["O", 0.9866, 0.4677, 0.7191], ["O", 0.7492, 0.3841, 0.8629], ["O", 0.2202, 0.3969, 0.7], ["O", 0.7461, 0.0036, 0.9173], ["O", 0.5801, 0.1941, 0.6697], ["Ge", 0.2814, 0.0224, 0.7455], ["O", 0.4017, 0.8685, 0.9165], ["O", 0.8581, 0.7515, 0.8399], ["O", 0.4402, 0.0741, 0.7245], ["O", 0.5134, 0.544, 0.6185], ["O", 0.1595, 0.991, 0.6701], ["O", 0.518, 0.977, 0.9648], ["Dy", 0.1467, 0.1525, 0.6945], ["Ge", 0.0999, 0.4585, 0.693], ["Ge", 0.2813, 0.1616, 0.8848], ["O", 0.4735, 0.4902, 0.7482], ["Ge", 0.2705, 0.3996, 0.8404], ["O", 0.8775, 0.5288, 0.6695], ["Ge", 0.8141, 0.9061, 0.8998], ["Ge", 0.5169, 0.2223, 0.7019], ["O", 0.1936, 0.8313, 0.7473], ["Ge", 0.5563, 0.0356, 0.6543], ["Ge", 0.164, 0.6968, 0.8358]]}, "definitions": "The barrier for holes is the channel's valence edge less the insulator's, and that for electrons is the insulator's conduction edge less the channel's. By our own rule, the glass's valence edge passes over one filled level for every 20 anions, which in oxides usually puts it 0.2 to 0.7 eV under the highest, and with nitrogen can put it further. Its conduction edge passes over up to as many empty levels that are spread over fewer than ten atoms.", "run_times": ["r²SCAN and HSE06 on the channel's crystal in our DFT code (8 atoms): 8 s on 16 vCPUs (Intel Xeon).", "melt, quench and vibrations of the glass with PET-MAD, 6 runs (112 atoms): 1,043 to 1,981 s each on 4 vCPUs (AMD EPYC, Intel Xeon).", "r²SCAN relaxation of the glass in our DFT code, 6 runs (112 atoms): 235 to 755 s each on 16 vCPUs (Intel Xeon).", "levels of the glass in our DFT code, once with HSE06 and twice with dielectric-dependent PBE0, 6 runs (112 atoms): 383 to 974 s each on 16 vCPUs (AMD EPYC, Intel Xeon).", "melt and quench of the insulator on the channel with PET-MAD, 10 runs (286 atoms): 770 to 3,437 s each on 16 vCPUs (AMD EPYC, Intel Xeon).", "r²SCAN relaxation of the stack in our DFT code, 10 runs (382 atoms): 250 to 632 s each on 16 vCPUs (AMD EPYC, Intel Xeon)."]}